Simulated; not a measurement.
{"formula": "BaSr2MgSi2O8", "space_group": "P-3m1", "property": "surface energy and band edges", "of": {"face": "(1 1 -2 0)", "termination": "2 O, with BaSr2MgSi2O4 at 1.30 Å beneath it as cut"}, "method": {"name": "r²SCAN on a slab, with HSE06 for the band edges that are marked so", "program": "dft", "known_error": "In our tests on ten faces, ionisation energies were on average 0.4 eV off in HSE06 and 0.8 in r²SCAN, and up to 1.1 and 1.7 too low (MgO), and seven faces' affinities 0.3 and 0.4 eV off on average, and up to 0.9 and 1.2; the surface energy is untested."}, "notes": ["The band edges are the crystal's own, and leave out the face's states in the gap.", "The cut parts a slightly buckled plane of atoms, and a face that ends in the whole plane can have very different values.", "The cut breaks 12.0 Ba–O (2.81 to 3.17 Å), 12.0 Sr–O (2.75 Å) and 6.0 Mg–O (2.08 Å) bonds per nm², for the two new faces together.", "The slab is bare and stoichiometric. A learned potential (PET-OMat) chose its cut and starting positions, from which r²SCAN relaxed it, with its middle held. A reconstruction may have been missed.", "The remaining notes are on the crystal's structure and ground state.", "The gap in r²SCAN is typically 20 to 30% too narrow, by our tests."], "values": {"surface_energy_J_per_m2": 1.07, "ionisation_energy_eV": 6.44, "electron_affinity_eV": 0.69, "ionisation_energy_hse06_eV": 7.18, "electron_affinity_hse06_eV": 0.52, "gap_at_face_eV": 4.04, "filled_surface_states_above_valence_top_eV": 0.54, "empty_surface_states_below_conduction_bottom_eV": 1.19, "tensile_surface_stress_averaged_over_directions_N_per_m": 0.6, "outer_atoms_move_out_from_slab_middle_A": {"O": -0.03}}, "structure": {"cell": {"a": 5.495, "c": 7.02}, "sites": [["Ba", "1a", 0, 0, 0], ["Sr", "2d", "1/3", "2/3", 0.3381], ["Mg", "1b", 0, 0, 0.5], ["Si", "2d", "1/3", "2/3", 0.7706], ["O", "2d", "1/3", "2/3", 0.9988], ["O", "6i", 0.1751, 0.8249, 0.6771]], "relaxed_in": "r²SCAN", "starting_structure": "a calculated one from the Materials Project", "slab": {"atoms": 84, "thickness_A": 16.5, "surface_cell": {"a": 7.02, "b": 9.52, "gamma": 90.0}}}, "ground_state": {"method": "r²SCAN", "program": "dft", "energy_above_hull_meV_per_atom": 0, "magnetic_order": "none"}, "run_times": {"this_property": ["The learned potential PET-OMat, first guess at the structure, which DFT may not use (14 atoms): 7 s on 4 vCPUs (AMD EPYC).", "The learned potential PET-OMat, screening and relaxations of candidate slabs, 4 runs (at most 128 atoms): from 2.1 min (1 face) to 13 min (12 faces) on 16 vCPUs (AMD EPYC), summing to 21 min.", "r²SCAN relaxation in a fixed cell, 6 runs (6 k-points, cell with vacuum): from 31 s (56 atoms, 6 steps) to 1.7 min (140 atoms, 7 steps) on 16 vCPUs (AMD EPYC), summing to 5.1 min.", "r²SCAN single point, 8 runs (cell with vacuum): from 17 s (56 atoms, 9 k-points) to 76 s (140 atoms, 6 k-points) on 16 vCPUs (AMD EPYC), summing to 4.3 min.", "r²SCAN single point, 4 runs: from 8 s (14 atoms, 81 k-points) to 50 s (56 atoms, 4 k-points, cell with vacuum) on 4 vCPUs (AMD EPYC), summing to 1.8 min.", "r²SCAN single point with band energies, 3 runs (cell with vacuum): from 86 s (84 atoms, 9 k-points, bands at 17 k-points) to 3.9 min (140 atoms, 6 k-points, bands at 17 k-points) on 16 vCPUs (AMD EPYC), summing to 7.0 min.", "r²SCAN single point with band energies (14 atoms, 36 k-points, bands at 1 k-point): 8 s on 4 vCPUs (AMD EPYC).", "HSE06 single point (14 atoms, 36 k-points): 12 s on 16 vCPUs (AMD EPYC).", "HSE06 single point, 3 runs (cell with vacuum): from 11 min (56 atoms, 6 k-points) to 86 min (84 atoms, 4 k-points) on 16 vCPUs (AMD EPYC), summing to 1.9 h.", "Together these used 41 vCPU-hours.", "These runs were for 3 cuts of its faces together."]}}